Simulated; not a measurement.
{"formula": "Ca5In2Sb6", "space_group": "Pbam", "property": "orbital make-up of the electronic states", "method": {"name": "r²SCAN+rVV10, with Löwdin's projections of the states", "program": "our DFT code", "known_error": "In our tests on 61 crystals, our DFT code and VASP agreed within 0.05 eV on a centre and 1 point on a share nine times in ten, but another choice of orbitals often changes a share by 10 to 60% of itself, and typically moves a centre by 0.1 eV, or by 0.3 for an early metal's d and 0.7 for a metal's p."}, "notes": ["Our DFT code projects the states on free atoms' orbitals, made orthogonal by Löwdin's method, and our own script averages over energy, so counts and shares are approximate.", "A shell's centre is the mean energy of the middle 80% of its filled states, over all its element's atoms, and its marks are the means around their 10% and 90% points. Its count includes its share of the bonds, so a formally empty shell has one too.", "Energies are from the valence-band top, and states are counted down to −17 eV. A shell may have gaps between its marks, so its centre is a mean and needn't be a level. Weight in a distant band can pull a mark far out, and the centre too.", "The shares of the highest filled and the lowest empty state are means over any states that are degenerate with them. Those within 0.3 eV can differ, since a flatter band nearby can outweigh that state.", "The rest of the states lies in shells that aren't named, such as most elements' outer s, or in no orbital, as between the atoms. Most metals' empty p shells aren't projected on, so their neighbours' counts and shares take in part of that weight.", "The empty d shell of Ca is projected on for the shares, and not for the counts.", "The d shell of Ca is wide enough to take in part of the neighbours' states, so its weight in the filled states can be too high.", "These states are calculated without spin–orbit coupling, which would split In 5p and Sb 5p, and could mix or swap the make-up of the band edges.", "The remaining notes are on the crystal's structure and ground state.", "The ground state's band edges weren't searched for again with spin–orbit coupling, so its gap with that may be too wide. The ground state's two gaps alone don't show whether spin–orbit coupling has inverted the bands."], "caution": "The crystal's structure or ground state is in some doubt; see the notes after the results.", "values": {"filled_shells": {"In 5s": {"electrons_per_atom": 1.1, "centre_eV": -6.45, "lower_mark_eV": -10.1, "upper_mark_eV": -4.1}, "In 5p": {"electrons_per_atom": 2.1, "centre_eV": null, "lower_mark_eV": null, "upper_mark_eV": -1.6}, "Sb 5s": {"electrons_per_atom": 1.7, "centre_eV": -9.11, "lower_mark_eV": -10.6, "upper_mark_eV": -5.7}, "Sb 5p": {"electrons_per_atom": 4.3, "centre_eV": -2.2, "lower_mark_eV": -4.4, "upper_mark_eV": -0.9}}, "shares_within_0.3_eV_of_the_valence_band_top_percent": {"Sb 5p": 82, "Ca 3d": 13, "In 5p": 2, "the rest": 2}, "shares_within_0.3_eV_of_the_conduction_band_bottom_percent": {"Sb 5p": 38, "Ca 3d": 37, "In 5p": 7, "In 5s": 6, "Sb 5s": 5, "the rest": 7}, "shares_of_the_highest_filled_state_percent": {"Sb 5p": 88, "Ca 3d": 7, "In 5p": 2, "the rest": 2}, "shares_of_the_lowest_empty_state_percent": {"Ca 3d": 41, "Sb 5p": 30, "In 5s": 10, "In 5p": 7, "Sb 5s": 7, "the rest": 6}}, "structure": {"cell": {"a": 12.085, "b": 14.233, "c": 4.564}, "sites": [["Ca", "2a", 0, 0, 0], ["Ca", "4g", 0.0904, 0.2478, 0], ["Ca", "4g", 0.1772, 0.5148, 0], ["In", "4h", 0.1634, 0.7135, 0.5], ["Sb", "4g", 0.1625, 0.8295, 0], ["Sb", "4h", 0.037, 0.4044, 0.5], ["Sb", "4h", 0.1504, 0.093, 0.5]], "relaxed_in": "r²SCAN+rVV10", "starting_structure": "a calculated one from the Materials Project"}, "ground_state": {"method": "r²SCAN+rVV10", "program": "our DFT code", "energy_above_hull_meV_per_atom": 0, "magnetic_order": "none"}, "notes_on_the_results": {"notes": ["Part of In 5p lies far down, among the s bands, which pull its lower mark down to −9.3 eV, and can pull its centre too, which comes out at −4.10 eV, so neither is given as a value.", "The remaining notes are on the crystal's structure and ground state.", "In r²SCAN+rVV10, a gap as narrow as this crystal's is often half the real one, or less."]}, "run_times": {"this_property": ["Our DFT code, r²SCAN+rVV10 single point with density of states, 2 runs (26 atoms, 63 k-points, 240-point k-mesh for the density of states): 83 s to 1.7 min each on 16 vCPUs (AMD EPYC).", "Of these, the runs added for the analysis of the shells (methods run: r²SCAN+rVV10) used 27 vCPU-minutes.", "Of these, the runs added for the analysis of the band edges (methods run: r²SCAN+rVV10) used 22 vCPU-minutes.", "A calculation may also rest on runs that weren't added for it."]}}